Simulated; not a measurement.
{"formula": "GaN", "space_group": "P6_3mc", "property": "point defect", "of": {"defect": "Mo on Ga's site"}, "method": {"name": "DD-RSH-CAM supercell at one k-point, with the atoms relaxed from where r²SCAN left them after a search in PBEsol, and corrected for its size, with r²SCAN's changes of energy in a larger supercell of 140 atoms", "program": "VASP 6.6.1, with our DFT code for the band gap and the permittivities, and pydefect 0.10.1 for the correction", "known_error": "Only four levels of V to Ni in semiconductors were checked, which were 0.5 eV from measured ones on average and up to 1.2; those tests had no larger supercell, no relaxation in the hybrid and no 4d or 5d guest. This method failed a later check on impurities of many sorts, though it would have passed without the cases in Ge. It missed 6 of 24 measured levels, and we allowed at most a fifth. With each missed one put at a band edge, it was off by 19% of the gap on average, and a guess of mid-gap by 28%. That leaves out 82 more, which it hadn't settled or hadn't been run for. Of the 17 in hosts other than Ge it missed 3, and was off by 14%, against that guess's 25%."}, "notes": ["Charges from +3 to −1 were calculated, in a supercell of 72 atoms whose images lie 9.5 Å apart. There, at one mean-value k-point, away from Γ, VASP relaxed 20 defect structures with PBEsol, and then, with r²SCAN, the best at each charge that the defect held. A relaxation stops, often at its first step in the second functional, once it is predicted to gain under 4 meV more in the first or 8 meV in the second, and that gain is counted. One that runs out of steps may have up to 50 meV left. The size correction (after Kumagai and Oba) uses a static permittivity of 9.6 to 10.6 by axis.", "Where Mo has a partly filled d or f shell, its levels are less sure, since its starting structures and spins come from semilocal functionals, and a hybrid too can misplace such a shell.", "Each charge's spin was chosen at a k-point that splits degenerate levels, and in PBEsol unless another came close there, so a higher one may be the true one. Only the nearest neighbours are listed, so longer bonds may be left out.", "The remaining notes are on the crystal's structure and ground state.", "The gap in r²SCAN is typically 20 to 30% too narrow, by our tests."], "caution": "Some of these results are doubtful; see the notes after them.", "structure": {"cell": {"a": 3.183, "c": 5.183}, "sites": [["Ga", "2b", "1/3", "2/3", 0], ["N", "2b", "1/3", "2/3", 0.3768]], "relaxed_in": "r²SCAN", "starting_structure": "a calculated one from the Materials Project"}, "values": {"host_band_gap_eV": 3.63, "stable_charges": [3, 2, 1, 0], "further_charges_may_be_stable": true, "transition_levels": [{"charges": "+3/+2", "above_valence_band_eV": 1.24, "below_conduction_band_eV": 2.39}, {"charges": "+2/+1", "above_valence_band_eV": 1.57, "below_conduction_band_eV": 2.06}, {"charges": "+1/0", "above_valence_band_eV": null, "below_conduction_band_eV": null}], "capture_of_a_carrier": {"charge_before": 2, "captures": "electron", "zero_phonon_line_eV": 2.06, "relaxation_energy_eV": 0.66, "mean_phonon_energy_meV": 88, "huang_rhys_factor": 7.5, "classical_barrier_to_nonradiative_capture_eV": 0.74, "emission_peak_if_radiative_eV": 1.4, "emission_width_at_300_K_eV": 0.59}}, "ground_state": {"method": "r²SCAN", "program": "our DFT code", "energy_above_hull_meV_per_atom": 0, "magnetic_order": "none"}, "notes_on_the_results": {"notes": ["VASP then relaxed the perfect cell and six of the defect's structures in DD-RSH-CAM, on the same lattice. The perfect cell's atoms hardly moved. The valence-band top is the perfect cell's highest level, moved by r²SCAN's step from its k-point to the true top, and the gap of 3.6 eV is DD-RSH-CAM's by our DFT code. DD-RSH-CAM's share of exact exchange falls from 100% at short range to 18% at long range, which is the inverse of the crystal's electronic permittivity, and is half way between at 0.3 Å.", "With r²SCAN, VASP also relaxed the states that are stable or nearly so in a larger supercell, of 140 atoms whose images lie 12.2 Å apart, and corrected them likewise. That changed their energies by −0.04 eV at +3, +0.10 eV at +2, +0.09 eV at +1 and +0.11 eV at 0. DD-RSH-CAM wasn't run in that cell, and its energies at those charges are given the same changes. A still larger cell might move a level by up to as much again, either way.", "As the Fermi level rises through the gap, the defect's charge goes from +3 to +2, then +1, then 0. (+3/+2) lies 1.24 eV above the valence-band top and 2.39 eV below the conduction-band bottom. (+2/+1) lies 1.57 eV above the valence-band top and 2.06 eV below the conduction-band bottom. (+1/0) isn't settled: at a charge of 0, a further electron may well be held like the one before it, but this method can't show by how much. It isn't known whether the defect can turn negative.", "Counting from the valence-band top, the study from r²SCAN's energies, in HSE06's gap of 3.2 eV, has (+3/+2) at 1.01 eV; (+2/+1) at 1.39 eV; (+1/0) not settled. That puts (+3/+2) 2.19 eV and (+2/+1) 1.80 eV below HSE06's conduction-band bottom.", "At a charge of +3, it has 4 N at 1.85 Å, where Ga had 4 N at 1.95 Å. At a charge of +2, with one unpaired electron and 85% of the atoms' spin on one Mo, it has 4 N at 1.90 to 1.93 Å, where Ga had 4 N at 1.95 Å. At a charge of +1, with two unpaired electrons and 89% of the atoms' spin on one Mo, it has 4 N at 1.96 to 2.02 Å, where Ga had 4 N at 1.95 Å.", "The defect's own relaxation in DD-RSH-CAM gained 0.08 eV at +3, 0.05 eV at +2, 0.03 eV at +1, 0.02 eV at 0 and 0.06 eV at −1.", "At a charge of +2 the defect can capture an electron from the conduction-band bottom, which frees 2.06 eV. The atoms then move, by 1.1 amu^½ Å in mass-weighted distance, and give 0.66 eV to phonons, so the emission peaks at 1.40 eV. Of that relaxation, 0.16 eV is the correction for the cell's size, mostly for the ions' polarisation beyond it. The motion and its forces are only those within the cell. By the forces that set off that motion, the phonons' mean energy is 88 meV, and so the Huang–Rhys factor is 7.5. That makes the band 0.57 eV wide at half its height in the cold, and 0.59 eV at 300 K. The two states' parabolas cross 0.74 eV up, which is the classical barrier to capture without light. Any error in DD-RSH-CAM's gap passes into these energies. Stiff modes rule the phonons' mean energy, so the Huang–Rhys factor is a lower bound. This isn't the light of a transition within Mo's own d or f shells, which wasn't calculated. This hybrid's light wasn't checked against measurement.", "These further numbers aren't settled. By DD-RSH-CAM's own states, at +3, +2, +1, 0 and −1, (+1/0) lies 0.26 eV inside the conduction band.", "The functionals r²SCAN, HSE06 and DD-RSH-CAM agree that this defect can turn positive (a donor level), and that it is stable at a charge of +3, +2, +1 and 0. A level counts here however deep it is, and needn't dope the crystal. Further charges may be stable in each. Of the levels that can be compared, (+3/+2) differs most: r²SCAN, HSE06 and DD-RSH-CAM put it 32%, 29% and 34% of the way up their gaps, and differ by 5% of the gap. Levels that aren't settled in r²SCAN, HSE06 or DD-RSH-CAM are left out of this comparison, and the functionals may differ more on those. These results aren't independent: each hybrid starts from r²SCAN's structures and spins and tries no other charge, and r²SCAN takes HSE06's band edges.", "Across a series of dopants on Ga's site in this crystal, r²SCAN, HSE06 and DD-RSH-CAM mostly agree on the trend of the levels that all three give as values. Among 13 dopants, 24 pairs of those levels have the same charges and lie at least 5% of the gap apart in some functional, and all three put 23 of these pairs in the same order. That leaves out any level that one of them doesn't settle, on which they may agree less. On whether a dopant can turn positive, negative, both or neither anywhere in the gap, they agree for 11 of the 13 whose stable charges all three give."]}, "run_times": {"this_property": ["Our DFT code, r²SCAN DFPT permittivity and Born charges with their ground state (4 atoms, 486 k-points, further k-points of its own for the field's response): 12 s on 4 vCPUs (Intel Xeon).", "Our DFT code, RPA@r²SCAN dielectric matrix at one q-point with its ground state (4 atoms, 18 k-points, 408 empty bands, 150 eV screening cutoff): 4 s on 4 vCPUs (AMD EPYC).", "Our DFT code, DD-RSH-CAM single point (4 atoms, 245 k-points): 9 s on 16 vCPUs (AMD EPYC).", "Our DFT code, r²SCAN single point (4 atoms, 245 k-points): 5 s on 4 vCPUs (AMD EPYC).", "Our DFT code, HSE06 single point (4 atoms, 245 k-points): 9 s on 16 vCPUs (AMD EPYC).", "Our DFT code, r²SCAN single point with band energies (4 atoms, 486 k-points, bands at 4 k-points): 3 s on 4 vCPUs (AMD EPYC).", "Our DFT code, r²SCAN DFPT Γ-point phonons, permittivity and Born charges with their ground state (4 atoms, 486 k-points, further k-points of its own for the field's response): 17 s on 4 vCPUs (AMD EPYC).", "pydefect, finite-size charge corrections, 32 runs: 2 to 3 s each on 4 vCPUs, summing to 70 s.", "Its runs, timed or not, include those on the perfect crystal, and the semilocal search for the defect's structures."]}}